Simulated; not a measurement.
{"formula": "Cs2TlCu2Cl6", "space_group": "C2/m", "property": "magnetic ground state among collinear orders", "method": {"name": "r²SCAN+rVV10", "program": "dft", "known_error": "On oxides and halides that come out as metals without a U in our tests, it told rightly whether a magnet has a net moment or is an antiferromagnet in 25 of 44, and gave moments to 32 of 38 that have no magnetic order. Its competing phases and elements may have used any of our builds. Put on one zero, their energies agreed within 0.13 meV per atom in nine of ten, but about one magnetic run in fifty ended in another state."}, "notes": ["The moments are spins alone, and a site's is that within a sphere whose radius is about 0.4 of its atom's shortest bond.", "A label such as Cl2 counts that element's sites, in the structure's order.", "The values with spin–orbit coupling rest on a further run, with no atom moved and the spins started along c. All the others leave it out.", "r²SCAN binds monovalent Cu in halides too weakly against divalent Cu and the metal, by 0.3 to 0.5 eV for each Cu atom in our tests against measurement. So it makes the real CuCl, CuBr and CuI unstable, and halides with less Cu too stable.", "Without a U, r²SCAN+rVV10 can turn an insulating oxide or halide with moments into a metal.", "r²SCAN+rVV10 can give a metal moments that are too large, or that the real one lacks, and can choose the wrong order."], "caution": "Some of these results are doubtful; see the notes after them.", "structure": {"cell": {"a": 13.048, "b": 7.323, "c": 8.036, "beta": 115.95}, "sites": [["Cs", "4i", 0.2177, 0, 0.7132], ["Tl", "2a", 0, 0, 0], ["Cu", "4i", 0.4508, 0, 0.3098], ["Cl", "4i", 0.2645, 0, 0.1841], ["Cl", "8j", 0.0554, 0.2597, 0.3268]], "relaxed_in": "r²SCAN+rVV10", "starting_structure": "a calculated one from the Alexandria database"}, "values": {"magnetic_order": "ferromagnetic", "kind_of_order_is_decided_in_this_method": false, "net_moment_μB_per_formula_unit": 1.0, "magnetisation_T": 0.034, "site_moments_μB": {"Cu": 0.32, "Cl2": 0.05}, "spin_polarisation_at_fermi_level_percent": -100, "whole_band_gap_of_the_insulating_spin_eV": 3.59, "with_spin_orbit": {"sizes_of_spin_moments_μB": {"Cu": 0.32}, "net_spin_moment_μB_per_formula_unit": 1.0}, "without_it_on_the_same_k_points": {"sizes_of_spin_moments_μB": {"Cu": 0.32}, "net_spin_moment_μB_per_formula_unit": 1.0}, "list_of_orders": [{"order": "parallel spins", "energy_meV_per_magnetic_atom": 0}, {"order": "spins opposed in none of the Cu–Cu pairs at 2.75 Å, none at 5.66 Å and all at 6.54 Å", "energy_meV_per_magnetic_atom": 0.9}, {"order": "spins opposed in all of the Cu–Cu pairs at 2.75 Å, none at 5.66 Å and none at 6.54 Å", "energy_meV_per_magnetic_atom": 6.8}, {"order": "spins opposed in none of the Cu–Cu pairs at 2.75 Å, none at 5.66 Å and half at 6.54 Å", "energy_meV_per_magnetic_atom": 7.3}]}, "ground_state": {"method": "r²SCAN+rVV10", "program": "dft", "energy_above_hull_meV_per_atom": 59}, "notes_on_the_results": {"notes": ["By their coarse meshes of k-points, the list's energies can be several meV off.", "The polarisation is averaged over about 0.1 eV, and is negative since it favours the minority spin.", "The crystal's relaxation moved far from the starting structure.", "The magnetic order is undecided, since the lowest states are too close to rank with confidence. One of them has opposed spins and no net moment, and the values are for another.", "This is the lowest state found from 19 collinear starts. The list's distances and energies, per Cu, are from rougher runs with fewer k-points, on the structure relaxed from parallel spins. With the full k-points, and relaxed only where that promised a gain, the best other state lies 0.9 meV per Cu higher. The list leaves out further states, from +7.7 up.", "The ground state's Fermi level lies about 0.2 eV below a gap of about 3.1 eV, with 1 hole between them for every 11 atoms. It is a half-metal, with its gap in the majority spin."]}}